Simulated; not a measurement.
{"fragment": "CH3N(CH3)CH2CHN(CH3)CH3", "formula": "C6H15N2", "face": "Co(0001)", "about": "Part of a network of reactions for the thermal atomic layer deposition of Co on itself. The slab was cut from the crystal at rev-vdW-DF2's lattice (a = 2.478, c = 4.003 Å), and is 6.0 Å thick, with its lowest 50% of atoms held. It's a magnet in rev-vdW-DF2, with up to 1.7 μB on an atom, and the learned potentials that proposed its structures take no spin. In rev-vdW-DF2's tests of this slab with Cl, CO and an adatom, a finer k-mesh than the energies' moved an energy of adsorption by up to 0.02 eV (1.2%), a wider cell (where the site was the same) by 0.01 eV (0.7%), and more held layers by 0.02 eV (0.9%), where the percentages are of those energies' mean size. r²SCAN+rVV10 makes the clean slab a stronger magnet than rev-vdW-DF2 does (1.80 μB an atom against 1.67), and can stand apart on it: counted from CH₄ and H₂, it puts a C atom 0.67 eV higher, against at most 0.13 on the pure metals without spin.", "method": "Plane-wave PAW DFT. rev-vdW-DF2 made the structures and vibrations, from starts that learned potentials proposed, and r²SCAN+rVV10, optB88-vdW and RPBE are single points on those structures. optB88-vdW is close kin to rev-vdW-DF2, so their agreement shows little, and RPBE has no dispersion, so it binds large fragments too weakly. A star marks what is adsorbed. Each fragment is alone in its cell on a clean face, where a film that grows is crowded and rough. Energies are electronic, with no zero-point energy unless they say so. The slab is Co64, with its lowest 32 atoms held, in a cell of 0.85 nm² by 22.5 Å, with a dipole correction. Its k-mesh is 2×2 shifted for structures and 3×3 shifted for energies, which are extrapolated from a Gaussian smearing of 0.2 eV. Each energy had a search for lower electronic states. rev-vdW-DF2's also tested for a magnet, and the other methods have spin only where it found one. Free molecules and solids were relaxed in rev-vdW-DF2 too, in cells and meshes of their own, and each method has one cutoff for them and the slab. Atoms count as bonded within 1.22 times the sum of their covalent radii plus 0.1 Å, and hollows of different stacking aren't told apart. Wavenumbers are with the slab held still, so by the reduced mass the stretch of a bond to one of its atoms is too low, by up to about half where that atom is much the lighter.", "search": "The learned potential PET-MAD relaxed 112 starts, which were made by docking it at random sites. It then tried 96 changes to the lowest. Another learned potential relaxed 144 more starts. DFT relaxed 3 of the proposed structures.", "known_errors": ["Against 9 binding energies of H, O and small molecules on Ru, Rh and Ir, derived from measurements, the mean absolute error was 0.33 eV (29% of the mean size) in rev-vdW-DF2, 0.49 (43%) in r²SCAN+rVV10, 0.33 (29%) in optB88-vdW and 0.29 (25%) in RPBE. In rev-vdW-DF2, all of them were too strong. RPBE's error is mostly that of NH₃ and two alkanes, which it binds too weakly or not at all. In rev-vdW-DF2, 7 differences between them of over 0.2 eV (0.61 on average) were 25% off, and 100% had the right sign. So rev-vdW-DF2 missed our pass mark (0.2 eV and 25%, with differences under 50% off and 85% right in sign). Trends between faces are barely tested. No measured case had a halogen, a precursor or a large ligand, or was on Mo or a compound.", "A random 75 early fragments were searched again, about three times as hard and from another seed. In rev-vdW-DF2 that found a state over 0.1 eV lower (3% of a mean formation energy) in 6 of them, by at most 0.8 eV. The larger ones among them had had about 50 to 65 starts on PET-MAD, where later ones have 112."], "formation_energy_eV": {"reaction": "6 CH4(g) + 2 NH3(g) → CH3N(CH3)CH2CHN(CH3)CH3* + 7.5 H2(g)", "rev-vdW-DF2": 4.6, "r²SCAN+rVV10": 5.07, "optB88-vdW": 4.52, "RPBE": 8.13, "range": "3.61 eV, 65% of their mean size (0.55 eV without RPBE)", "signs": "agree"}, "in_rev-vdW-DF2": {"bonded": "N to 1 Co (×2); C to 2 Co; H to 1 Co", "bonds_to_the_slab_Å": {"N5–Co(s)": [2.1], "C10–Co(s)": [2.08, 2.18], "H11–Co(s)": [1.8], "N15–Co(s)": [2.26]}, "own_bonds_Å": {"C1–N5": 1.48, "N5–C6": 1.48, "N5–C10": 1.49, "C10–H11": 1.15, "C10–C12": 1.54, "C12–N15": 1.48, "N15–C16": 1.48, "N15–C20": 1.48}, "bader_charge_e": -0.28, "bader_charges_e": {"C1": 0.29, "N5": -0.94, "C6": 0.29, "C10": 0.01, "C12": 0.31, "N15": -0.93, "C16": 0.29, "C20": 0.29}, "work_function_eV": {"clean": 5.21, "with_it": 3.3}, "d_band_centre_of_the_bonded_atoms_when_clean_eV": -1.39, "moment_of_the_cell_μB": {"clean": 106.89, "with_it": 105.89}, "largest_move_of_a_slab_atom_Å": 0.16, "wavenumbers_cm-1": "77 89 93 125 151 177 192 200 212 247 279 285 297 322 345 424 432 452 488 500 538 786 834 924 943 979 998 1003 1017 1072 1075 1094 1117 1141 1150 1207 1220 1230 1240 1316 1340 1370 1379 1396 1403 1411 1415 1417 1422 1429 1435 1437 1439 1442 2453 2801 2860 2865 2866 2873 2926 2956 2961 2969 2973 2998 3004 3006 3007", "poses_and_their_eV_above_it_on_the_structures_mesh": [["N to 1 Co (×2); C to 2 Co; H to 1 Co", 0.0], ["N to 1 Co (×2); C to 1 Co", 0.06], ["N to 1 Co (×2); C to 1 Co", 0.16]], "structure_Å": "C1 0.00 0.00 3.00; H2 -0.41 0.27 3.99; H3 0.97 -0.51 3.12; H4 -0.69 -0.69 2.49; N5 0.20 1.21 2.17; C6 1.14 2.11 2.86; H7 2.12 1.62 2.91; H8 0.79 2.34 3.89; H9 1.24 3.05 2.30; C10 -1.08 1.86 1.75; H11 -1.82 1.00 1.79; C12 -1.67 2.87 2.74; H13 -1.12 3.82 2.70; H14 -1.62 2.50 3.79; N15 -3.09 3.15 2.40; C16 -3.97 2.12 2.99; H17 -5.01 2.33 2.70; H18 -3.88 2.12 4.09; H19 -3.72 1.12 2.60; C20 -3.47 4.45 2.98; H21 -2.84 5.25 2.57; H22 -3.37 4.43 4.09; H23 -4.52 4.67 2.72; Co(s) 0.58 0.90 0.12; Co(s) -1.96 0.92 0.00; Co(s) -0.73 3.03 0.06; Co(s) -3.23 3.11 0.15"}, "run_times": ["a search for a fragment's poses with the learned potential PET-MAD (87 atoms): 512 s on 16 vCPUs (AMD EPYC).", "relaxations with a learned potential, and not DFT (87 atoms): 9 s on one shared H100.", "rev-vdW-DF2 relaxation of a slab, 4 runs (64 to 87 atoms): 82 to 586 s each on 16 vCPUs (Intel Xeon).", "rev-vdW-DF2 single point on a slab, with a search for lower electronic states, 4 runs (64 to 87 atoms): 138 to 294 s each on 16 vCPUs (AMD EPYC, Intel Xeon).", "r²SCAN+rVV10 single point on a slab, with a search for lower electronic states, 2 runs (64 to 87 atoms): 241 to 435 s each on 16 vCPUs (AMD EPYC, Intel Xeon).", "optB88-vdW single point on a slab, with a search for lower electronic states, 2 runs (64 to 87 atoms): 222 to 277 s each on 16 vCPUs (Intel Xeon).", "RPBE single point on a slab, with a search for lower electronic states, 2 runs (64 to 87 atoms): 124 to 127 s each on 16 vCPUs (AMD EPYC).", "rev-vdW-DF2 force constants of an adsorbate by finite differences in the DFT code, 4 runs (87 atoms): 630 to 2,479 s each on 16 vCPUs (AMD EPYC, Intel Xeon)."]}